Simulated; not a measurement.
{"formula": "WP5O15", "space_group": "P2_1/m", "property": "altermagnetism and spin splitting", "method": {"name": "r²SCAN+U+rVV10 (U = 3 eV on W)", "program": "dft", "known_error": "Its classing of a given order agreed with a second analysis for all 137 antiferromagnets in our tests, so it is as sure as the calculated order and structure."}, "notes": ["The values leave out spin–orbit coupling.", "The remaining notes are on the crystal's structure and ground state.", "The magnetic orders were compared without spin–orbit coupling, which is strong on W, and can change which is lowest.", "r²SCAN+U+rVV10 can choose the wrong magnetic order, or give one to a crystal that really has none.", "A U can give moments to a compound with one d electron that really has none, as it does the metal SrVO₃, and VO₂, whose ions really pair."], "caution": "The crystal's structure or ground state is in some doubt; see the notes after the results.", "values": {"is_altermagnet": false, "largest_spin_moment_within_a_sphere_μB": 0.43, "best_other_order_less_best_altermagnet_meV_per_magnetic_atom": -1.9}, "structure": {"cell": {"a": 5.19, "b": 13.76, "c": 8.347, "beta": 103.51}, "sites": [["W", "2a", 0, 0, 0], ["P", "2e", -0.0508, 0.25, 0.5436], ["P", "4f", 0.1559, 0.5812, 0.66], ["P", "4f", 0.4954, 0.6432, 0.9838], ["O", "2e", 0.1454, 0.25, 0.7005], ["O", "2e", 0.5491, 0.25, 0.9618], ["O", "2e", 0.6597, 0.25, 0.5158], ["O", "4f", -0.002, 0.5348, 0.7841], ["O", "4f", 0.0323, 0.1615, 0.4248], ["O", "4f", 0.2124, 0.1207, 0.9797], ["O", "4f", 0.2821, 0.5116, 0.5737], ["O", "4f", 0.3387, 0.5765, 0.0696], ["O", "4f", 0.381, 0.6424, 0.7955]], "relaxed_in": "r²SCAN+U+rVV10 (U = 3 eV on W)", "starting_structure": "a calculated one from the Materials Project"}, "ground_state": {"method": "r²SCAN+U+rVV10", "program": "dft", "energy_above_hull_meV_per_atom": 100, "magnetic_order": "antiferromagnetic"}, "notes_on_the_results": {"notes": ["In the calculated order, spins are opposed in all of the W–W pairs at 5.19 Å and in all at 6.88 Å. The real crystal's pattern can be another.", "It isn't an altermagnet, since a translation takes one spin's atoms to the other's, which makes the two spins' bands the same at every k-point. Of the orders that were searched, the best altermagnet lies 1.9 meV per W higher. That compares the best order of each sort on the structure and k-points of the search's rougher runs, and so leaves out what each gains by relaxing.", "The remaining notes are on the crystal's structure and ground state.", "The crystal's relaxation moved far from the starting structure.", "The gap in r²SCAN+U+rVV10 may be too narrow, but a U on Mo or W can also open a gap in a crystal that is really a metal."]}}